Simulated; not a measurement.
{"material": "amorphous SrTiO₃", "defect": "interstitial C", "method": "These results are calculated by density functional theory, in the hybrid HSE06 unless a key names another functional. The film is modelled by 6 periodic cells, with no surface, which were chosen from 8 for a low energy and a wide gap. First the learned potential PET-MAD-S 1.6 quenched them from the melt at about 60 K/ps, with springs to keep hot anions from pairing. r²SCAN then aged each by keeping whichever of over 100 local disturbances lowered it, and r²SCAN+rVV10 relaxed it to zero stress. Plain r²SCAN then relaxed its atoms once more. Each site is a random hollow of a cell. The film only relaxes about the defect, and isn't melted or annealed with it, so an impurity that was there during growth may be bonded otherwise. The search can move the defect by a bond or more, and to another place at each charge. Our plane-wave PAW DFT code relaxed each charge at fixed volume and spin, first in r²SCAN (500 eV) from distorted starts and from the neighbouring charges' structures, and then in HSE06 (450 eV) from the best of those, at Γ. Spin–orbit coupling and zero-point motion are left out. Charged cells have Kumagai and Oba's correction, and vertical levels that of Gake et al., both in our own code, with the film's dielectric constants from perturbation theory in r²SCAN, at Γ in one to three of its cells. A carrier that is trapped away from the defect gets a point charge of its own, even in a neutral cell. Where such a neutral has one pair and no spin, the defect's point charge is shifted by the dipole of the ions' moves. With a distant carrier the correction is rough, and can be off by more than the error stated below.", "known_error": "In our tests, mostly on vacancies, H and main-group guests in oxides and nitrides, a site's thermodynamic level in HSE06 moved by 0.05 eV in VASP at the same structures (root mean square), by 0.2 in a cell four times as large, and by 0.2 with 60% more starts, which moved a mean of six sites by 0.1. Most hardly moved, and a few by 1 eV or more. Those starts moved HSE06's vertical levels by 0.4 eV, and formation energies in both HSE06 and r²SCAN by 0.2, apart from two sites in Si₃N₄. Where we compared them, HSE06's gaps of such cells lay from about 1.5 eV under measured ones (SiO₂ and AlN) to about 1 over (Nb₂O₅), so whether a level near an edge is in a real film's gap isn't settled.", "check_against_measurements": "In HSE06, eleven vertical levels in amorphous oxides were 0.9 eV from measured absorption, photoemission and detrapping energies (root mean square), which misses our bar of 0.6, though an absorption also has the attraction that these leave out. The error in a change was 1.2 eV, against 2.1 for predicting none. HSE06's thermodynamic levels in two silicate glasses failed against redox potentials in melts: under 80% of pairs were in order, and changes were worse than predicting none. A melt compensates each charge and these cells don't, and the errors follow the defect's charge, by about 1 eV for each unit.", "definitions": "A level is the Fermi level at which two relaxed charges are equal in energy, whatever barrier lies between them. A vertical level keeps the atoms of its first charge, and has no attraction between electron and hole. Each method's edges are its own highest filled and lowest empty levels of the same cell with nothing added. They can be tail states, and they and the film's own traps can lie on the miscoordinated atoms that a fast quench leaves. U is the level at which a charge gains an electron less that at which it loses one. It is given only at sites where every carrier is on or beside the defect, and the spin on the C changes in both steps with no bond between anions made or broken, so its mean needn't be the difference of the mean levels. A carrier counts as spread if under about half of it lies in a sphere of 15 atoms' volume. So small a cell can't hold a shallow, hydrogen-like state. A state with no unpaired electron is spin-restricted. Some vertical levels' final states were also tried with two unpaired electrons, of parallel or opposed spins, and the lowest that is on or beside the defect counts. Each method has its own state of each charge, which is the lowest that it found before any correction, except that one with a spread carrier has to be 0.7 eV lower to count, and one with a carrier trapped elsewhere 0.5 eV. Charges that weren't tried can be lower, as the film itself can trap further carriers. A bond is any contact within 0.45 Å of the covalent radii's sum that no third atom bridges at over 80°. But two cations, or two anions, that have two N or O neighbours in common count as bonded only if they share a filled orbital near the gap. Formation energies have the Fermi level at the method's own valence edge, and exchange atoms with graphite. They leave out what the glass itself gained, where undoing the defect shows a gain. If the C held all the change, its formal valence would be the charge.", "charges_tried": ["+4", "+3", "+2", "+1", "0", "−1", "−2", "−3", "−4"], "sites": 6, "levels": [{"charges": "+4/+3", "above_valence_edge_in_hse06_ev": {"mean": 3.3, "standard_deviation": 0.22, "sites": 6}, "below_conduction_edge_in_hse06_ev": {"mean": 1.51, "standard_deviation": 0.28, "sites": 6}, "above_valence_edge_by_site_in_hse06_ev": [3.07, 3.26, 3.08, 3.27, 3.42, 3.67], "above_valence_edge_where_all_carriers_are_on_or_beside_the_defect_in_hse06_ev": {"mean": 3.4, "standard_deviation": 0.19, "sites": 4}, "above_valence_edge_in_r2scan_ev": {"mean": 2.57, "standard_deviation": 0.19, "sites": 6}, "notes_on_hse06": ["At 2 of the 6 sites a carrier lies mainly on the film's atoms beyond the defect's first neighbours at charge +3, in a trap that the film has anyway or that the defect made.", "At 1 of the 6 sites the spin changes on the atoms beside the C, and hardly on the C itself."]}, {"charges": "+3/+2", "above_valence_edge_in_hse06_ev": {"mean": 2.19, "standard_deviation": 0.73, "sites": 6}, "below_conduction_edge_in_hse06_ev": {"mean": 2.62, "standard_deviation": 0.72, "sites": 6}, "above_valence_edge_by_site_in_hse06_ev": [3.17, 1.73, 2.15, 1.4, 3.0, 1.68], "above_valence_edge_where_all_carriers_are_on_or_beside_the_defect_in_hse06_ev": {"mean": 1.96, "standard_deviation": 0.71, "sites": 4}, "above_valence_edge_in_r2scan_ev": {"mean": 1.29, "standard_deviation": 0.62, "sites": 6}, "notes_on_hse06": ["At 2 of the 6 sites a carrier lies mainly on the film's atoms beyond the defect's first neighbours at charge +3, in a trap that the film has anyway or that the defect made.", "At 1 of the 6 sites the spin changes on the atoms beside the C, and hardly on the C itself."]}, {"charges": "+2/+1", "above_valence_edge_in_hse06_ev": {"mean": 3.76, "standard_deviation": 0.27, "sites": 6}, "below_conduction_edge_in_hse06_ev": {"mean": 1.04, "standard_deviation": 0.23, "sites": 6}, "above_valence_edge_by_site_in_hse06_ev": [3.58, 4.11, 3.97, 3.57, 3.93, 3.44], "above_valence_edge_where_all_carriers_are_on_or_beside_the_defect_in_hse06_ev": {"mean": 3.73, "standard_deviation": 0.29, "sites": 5}, "above_valence_edge_in_r2scan_ev": {"mean": 2.93, "standard_deviation": 0.42, "sites": 6}, "notes_on_hse06": ["At 1 of the 6 sites a carrier lies mainly on the film's atoms beyond the defect's first neighbours at charge +1, in a trap that the film has anyway or that the defect made."]}, {"charges": "+1/0", "above_valence_edge_in_hse06_ev": {"mean": 3.47, "standard_deviation": 0.36, "sites": 6}, "below_conduction_edge_in_hse06_ev": {"mean": 1.33, "standard_deviation": 0.39, "sites": 6}, "above_valence_edge_by_site_in_hse06_ev": [3.36, 3.03, 3.17, 3.94, 3.81, 3.53], "above_valence_edge_where_all_carriers_are_on_or_beside_the_defect_in_hse06_ev": {"mean": 3.4, "standard_deviation": 0.35, "sites": 5}, "above_valence_edge_in_r2scan_ev": {"mean": 2.56, "standard_deviation": 0.33, "sites": 6}, "notes_on_hse06": ["At 1 of the 6 sites a carrier lies mainly on the film's atoms beyond the defect's first neighbours at charge +1, in a trap that the film has anyway or that the defect made.", "At 1 of the 6 sites neither charge is the lowest anywhere in the gap."]}, {"charges": "0/−1", "above_valence_edge_in_hse06_ev": {"mean": 3.77, "standard_deviation": 0.21, "sites": 6}, "below_conduction_edge_in_hse06_ev": {"mean": 1.03, "standard_deviation": 0.21, "sites": 6}, "above_valence_edge_by_site_in_hse06_ev": [4.07, 3.74, 3.71, 3.88, 3.8, 3.43], "above_valence_edge_in_r2scan_ev": {"mean": 2.93, "standard_deviation": 0.2, "sites": 6}, "notes_on_hse06": ["At 2 of the 6 sites neither charge is the lowest anywhere in the gap."]}, {"charges": "−1/−2", "above_valence_edge_in_hse06_ev": {"mean": 3.85, "standard_deviation": 0.48, "sites": 6}, "below_conduction_edge_in_hse06_ev": {"mean": 0.96, "standard_deviation": 0.45, "sites": 6}, "above_valence_edge_by_site_in_hse06_ev": [3.7, 3.72, 4.23, 3.63, 4.58, 3.23], "above_valence_edge_in_r2scan_ev": {"mean": 3.11, "standard_deviation": 0.46, "sites": 6}}, {"charges": "−2/−3", "above_valence_edge_in_hse06_ev": null, "below_conduction_edge_in_hse06_ev": null, "above_valence_edge_by_site_in_hse06_ev": [4.31, 4.39, 4.1, 4.71, null, 4.37], "above_valence_edge_where_all_carriers_are_on_or_beside_the_defect_in_hse06_ev": {"mean": 4.55, "standard_deviation": 0.23, "sites": 2}, "above_valence_edge_in_r2scan_ev": {"mean": 3.72, "standard_deviation": 0.24, "sites": 6}, "notes_on_hse06": ["At 3 of the 6 sites a carrier lies mainly on the film's atoms beyond the defect's first neighbours at charge −3, in a trap that the film has anyway or that the defect made.", "At 1 of the 6 sites there is no value, as our model of point charges can't reliably place the carriers of charge −3."]}, {"charges": "−3/−4", "above_valence_edge_in_hse06_ev": null, "below_conduction_edge_in_hse06_ev": null, "above_valence_edge_by_site_in_hse06_ev": [4.11, 3.13, 5.15, 3.51, null, 5.61], "above_valence_edge_where_all_carriers_are_on_or_beside_the_defect_in_hse06_ev": {"mean": 3.32, "standard_deviation": 0.27, "sites": 2}, "above_valence_edge_in_r2scan_ev": {"mean": 3.47, "standard_deviation": 0.92, "sites": 6}, "notes_on_hse06": ["At 3 of the 6 sites a carrier lies mainly on the film's atoms beyond the defect's first neighbours at charge −3, in a trap that the film has anyway or that the defect made.", "At 2 of the 6 sites it lies above the conduction edge, so charge −4 is at best metastable.", "At 1 of the 6 sites there is no value, as our model of point charges can't reliably place the carriers of charge −3 and −4."]}, {"charges": "+4/+2", "above_valence_edge_in_hse06_ev": {"mean": 2.74, "standard_deviation": 0.35, "sites": 6}, "below_conduction_edge_in_hse06_ev": {"mean": 2.06, "standard_deviation": 0.35, "sites": 6}, "above_valence_edge_by_site_in_hse06_ev": [3.12, 2.5, 2.61, 2.34, 3.21, 2.68], "above_valence_edge_in_r2scan_ev": {"mean": 1.93, "standard_deviation": 0.34, "sites": 6}}, {"charges": "+2/0", "above_valence_edge_in_hse06_ev": {"mean": 3.62, "standard_deviation": 0.16, "sites": 6}, "below_conduction_edge_in_hse06_ev": {"mean": 1.19, "standard_deviation": 0.16, "sites": 6}, "above_valence_edge_by_site_in_hse06_ev": [3.47, 3.57, 3.57, 3.75, 3.87, 3.48], "above_valence_edge_in_r2scan_ev": {"mean": 2.74, "standard_deviation": 0.2, "sites": 6}}, {"charges": "+1/−1", "above_valence_edge_in_hse06_ev": {"mean": 3.62, "standard_deviation": 0.22, "sites": 6}, "below_conduction_edge_in_hse06_ev": {"mean": 1.18, "standard_deviation": 0.24, "sites": 6}, "above_valence_edge_by_site_in_hse06_ev": [3.71, 3.39, 3.44, 3.91, 3.81, 3.48], "above_valence_edge_where_all_carriers_are_on_or_beside_the_defect_in_hse06_ev": {"mean": 3.59, "standard_deviation": 0.22, "sites": 5}, "above_valence_edge_in_r2scan_ev": {"mean": 2.74, "standard_deviation": 0.2, "sites": 6}, "notes_on_hse06": ["At 3 of the 6 sites neither charge is the lowest anywhere in the gap.", "At 1 of the 6 sites a carrier lies mainly on the film's atoms beyond the defect's first neighbours at charge +1, in a trap that the film has anyway or that the defect made."]}, {"charges": "0/−2", "above_valence_edge_in_hse06_ev": {"mean": 3.81, "standard_deviation": 0.29, "sites": 6}, "below_conduction_edge_in_hse06_ev": {"mean": 1.0, "standard_deviation": 0.26, "sites": 6}, "above_valence_edge_by_site_in_hse06_ev": [3.88, 3.73, 3.97, 3.75, 4.19, 3.33], "above_valence_edge_in_r2scan_ev": {"mean": 3.02, "standard_deviation": 0.29, "sites": 6}}, {"charges": "−1/−3", "above_valence_edge_in_hse06_ev": null, "below_conduction_edge_in_hse06_ev": null, "above_valence_edge_by_site_in_hse06_ev": [4.0, 4.06, 4.17, 4.17, null, 3.8], "above_valence_edge_where_all_carriers_are_on_or_beside_the_defect_in_hse06_ev": {"mean": 4.11, "standard_deviation": 0.08, "sites": 2}, "above_valence_edge_in_r2scan_ev": {"mean": 3.42, "standard_deviation": 0.25, "sites": 6}, "notes_on_hse06": ["At 3 of the 6 sites neither charge is the lowest anywhere in the gap.", "At 3 of the 6 sites a carrier lies mainly on the film's atoms beyond the defect's first neighbours at charge −3, in a trap that the film has anyway or that the defect made.", "At 1 of the 6 sites there is no value, as our model of point charges can't reliably place the carriers of charge −3."]}, {"charges": "−2/−4", "above_valence_edge_in_hse06_ev": null, "below_conduction_edge_in_hse06_ev": null, "above_valence_edge_by_site_in_hse06_ev": [4.21, 3.76, 4.62, 4.11, null, 4.99], "above_valence_edge_in_r2scan_ev": {"mean": 3.6, "standard_deviation": 0.46, "sites": 6}, "notes_on_hse06": ["At 1 of the 6 sites neither charge is the lowest anywhere in the gap.", "At 1 of the 6 sites there is no value, as our model of point charges can't reliably place the carriers of charge −4.", "At 1 of the 6 sites it lies above the conduction edge, so charge −4 is at best metastable."]}, {"charges": "+2/−1", "above_valence_edge_in_hse06_ev": {"mean": 3.67, "standard_deviation": 0.14, "sites": 6}, "below_conduction_edge_in_hse06_ev": {"mean": 1.14, "standard_deviation": 0.14, "sites": 6}, "above_valence_edge_by_site_in_hse06_ev": [3.67, 3.63, 3.62, 3.8, 3.85, 3.47], "above_valence_edge_in_r2scan_ev": {"mean": 2.8, "standard_deviation": 0.18, "sites": 6}}, {"charges": "+1/−2", "above_valence_edge_in_hse06_ev": {"mean": 3.7, "standard_deviation": 0.24, "sites": 6}, "below_conduction_edge_in_hse06_ev": {"mean": 1.11, "standard_deviation": 0.23, "sites": 6}, "above_valence_edge_by_site_in_hse06_ev": [3.71, 3.5, 3.7, 3.82, 4.06, 3.4], "above_valence_edge_where_all_carriers_are_on_or_beside_the_defect_in_hse06_ev": {"mean": 3.62, "standard_deviation": 0.17, "sites": 5}, "above_valence_edge_in_r2scan_ev": {"mean": 2.87, "standard_deviation": 0.18, "sites": 6}, "notes_on_hse06": ["At 1 of the 6 sites neither charge is the lowest anywhere in the gap.", "At 1 of the 6 sites a carrier lies mainly on the film's atoms beyond the defect's first neighbours at charge +1, in a trap that the film has anyway or that the defect made."]}, {"charges": "+2/−2", "above_valence_edge_in_hse06_ev": {"mean": 3.71, "standard_deviation": 0.2, "sites": 6}, "below_conduction_edge_in_hse06_ev": {"mean": 1.09, "standard_deviation": 0.18, "sites": 6}, "above_valence_edge_by_site_in_hse06_ev": [3.68, 3.65, 3.77, 3.75, 4.03, 3.41], "above_valence_edge_in_r2scan_ev": {"mean": 2.88, "standard_deviation": 0.22, "sites": 6}}], "vertical_levels": [{"from_charge": "+3", "to_charge": "+4", "above_valence_edge_in_hse06_ev": {"mean": -0.08, "standard_deviation": 1.39, "sites": 4}, "below_conduction_edge_in_hse06_ev": {"mean": 4.93, "standard_deviation": 1.31, "sites": 4}, "above_valence_edge_by_site_in_hse06_ev": [null, -0.65, null, -0.81, 2.0, -0.87], "notes_on_hse06": ["At 2 of the 6 sites there is no value, as a carrier lay away from the defect, the orbital nearest the gap wasn't the defect's, the changed state wasn't found on it, or a calculation failed. Any mean leaves such sites out.", "At 3 of the 6 sites it lies within the valence band."]}, {"from_charge": "+3", "to_charge": "+2", "above_valence_edge_in_hse06_ev": {"mean": 3.55, "standard_deviation": 0.2, "sites": 3}, "below_conduction_edge_in_hse06_ev": {"mean": 1.27, "standard_deviation": 0.26, "sites": 3}, "above_valence_edge_by_site_in_hse06_ev": [null, 3.66, null, 3.31, null, 3.67], "notes_on_hse06": ["At 3 of the 6 sites there is no value, as a carrier lay away from the defect, the orbital nearest the gap wasn't the defect's, the changed state wasn't found on it, or a calculation failed. Any mean leaves such sites out."]}, {"from_charge": "+2", "to_charge": "+3", "above_valence_edge_in_hse06_ev": {"mean": -0.16, "standard_deviation": 0.4, "sites": 6}, "below_conduction_edge_in_hse06_ev": {"mean": 4.96, "standard_deviation": 0.31, "sites": 6}, "above_valence_edge_by_site_in_hse06_ev": [-0.54, 0.07, -0.3, -0.36, 0.54, -0.35], "notes_on_hse06": ["At 4 of the 6 sites it lies within the valence band."]}, {"from_charge": "+2", "to_charge": "+1", "above_valence_edge_in_hse06_ev": {"mean": 4.52, "standard_deviation": 0.1, "sites": 2}, "below_conduction_edge_in_hse06_ev": {"mean": 0.2, "standard_deviation": 0.01, "sites": 2}, "above_valence_edge_by_site_in_hse06_ev": [null, null, null, 4.59, null, 4.45], "notes_on_hse06": ["At 4 of the 6 sites there is no value, as a carrier lay away from the defect, the orbital nearest the gap wasn't the defect's, the changed state wasn't found on it, or a calculation failed. Any mean leaves such sites out."]}, {"from_charge": "+1", "to_charge": "+2", "above_valence_edge_in_hse06_ev": {"mean": 1.83, "standard_deviation": 0.58, "sites": 5}, "below_conduction_edge_in_hse06_ev": {"mean": 2.95, "standard_deviation": 0.65, "sites": 5}, "above_valence_edge_by_site_in_hse06_ev": [2.13, 1.14, 1.25, 2.37, null, 2.23], "notes_on_hse06": ["At 1 of the 6 sites there is no value, as a carrier lay away from the defect, the orbital nearest the gap wasn't the defect's, the changed state wasn't found on it, or a calculation failed. Any mean leaves such sites out."]}, {"from_charge": "+1", "to_charge": "0", "above_valence_edge_in_hse06_ev": {"mean": 4.58, "standard_deviation": 0.2, "sites": 3}, "below_conduction_edge_in_hse06_ev": {"mean": 0.24, "standard_deviation": 0.36, "sites": 3}, "above_valence_edge_by_site_in_hse06_ev": [4.74, 4.35, null, null, null, 4.64], "notes_on_hse06": ["At 3 of the 6 sites there is no value, as a carrier lay away from the defect, the orbital nearest the gap wasn't the defect's, the changed state wasn't found on it, or a calculation failed. Any mean leaves such sites out.", "At 1 of the 6 sites it lies within the conduction band."]}, {"from_charge": "0", "to_charge": "+1", "above_valence_edge_in_hse06_ev": {"mean": 2.04, "standard_deviation": 0.47, "sites": 6}, "below_conduction_edge_in_hse06_ev": {"mean": 2.77, "standard_deviation": 0.54, "sites": 6}, "above_valence_edge_by_site_in_hse06_ev": [2.09, 1.51, 1.93, 2.9, 1.8, 1.99]}, {"from_charge": "0", "to_charge": "−1", "above_valence_edge_in_hse06_ev": {"mean": 4.84, "standard_deviation": 0.03, "sites": 3}, "below_conduction_edge_in_hse06_ev": {"mean": 0.03, "standard_deviation": 0.23, "sites": 3}, "above_valence_edge_by_site_in_hse06_ev": [null, 4.84, 4.87, null, 4.8, null], "notes_on_hse06": ["At 3 of the 6 sites there is no value, as a carrier lay away from the defect, the orbital nearest the gap wasn't the defect's, the changed state wasn't found on it, or a calculation failed. Any mean leaves such sites out.", "At 1 of the 6 sites it lies within the conduction band."]}, {"from_charge": "−1", "to_charge": "0", "above_valence_edge_in_hse06_ev": {"mean": 2.2, "standard_deviation": 0.51, "sites": 6}, "below_conduction_edge_in_hse06_ev": {"mean": 2.6, "standard_deviation": 0.45, "sites": 6}, "above_valence_edge_by_site_in_hse06_ev": [1.68, 2.48, 2.57, 2.28, 2.72, 1.48]}, {"from_charge": "−1", "to_charge": "−2", "above_valence_edge_in_hse06_ev": {"mean": 4.75, "standard_deviation": 0.36, "sites": 4}, "below_conduction_edge_in_hse06_ev": {"mean": 0.06, "standard_deviation": 0.22, "sites": 4}, "above_valence_edge_by_site_in_hse06_ev": [4.74, 5.14, null, 4.86, null, 4.28], "notes_on_hse06": ["At 2 of the 6 sites it lies within the conduction band.", "At 2 of the 6 sites there is no value, as a carrier lay away from the defect, the orbital nearest the gap wasn't the defect's, the changed state wasn't found on it, or a calculation failed. Any mean leaves such sites out."]}, {"from_charge": "−2", "to_charge": "−1", "above_valence_edge_in_hse06_ev": {"mean": 2.69, "standard_deviation": 0.55, "sites": 6}, "below_conduction_edge_in_hse06_ev": {"mean": 2.11, "standard_deviation": 0.56, "sites": 6}, "above_valence_edge_by_site_in_hse06_ev": [2.65, 2.21, 3.15, 2.41, 3.55, 2.18]}, {"from_charge": "−2", "to_charge": "−3", "above_valence_edge_in_hse06_ev": {"mean": 5.67, "sites": 1}, "below_conduction_edge_in_hse06_ev": {"mean": -0.66, "sites": 1}, "above_valence_edge_by_site_in_hse06_ev": [null, 5.67, null, null, null, null], "notes_on_hse06": ["At 5 of the 6 sites there is no value, as a carrier lay away from the defect, the orbital nearest the gap wasn't the defect's, the changed state wasn't found on it, a calculation failed, or a relaxed state is in doubt. Any mean leaves such sites out.", "At 1 of the 6 sites it lies within the conduction band."]}, {"from_charge": "−3", "to_charge": "−2", "above_valence_edge_in_hse06_ev": {"mean": 1.88, "standard_deviation": 0.5, "sites": 2}, "below_conduction_edge_in_hse06_ev": {"mean": 3.02, "standard_deviation": 0.64, "sites": 2}, "above_valence_edge_by_site_in_hse06_ev": [null, 1.52, null, 2.23, null, null], "notes_on_hse06": ["At 4 of the 6 sites there is no value, as a carrier lay away from the defect, the orbital nearest the gap wasn't the defect's, the changed state wasn't found on it, a calculation failed, or a relaxed state is in doubt. Any mean leaves such sites out."]}, {"from_charge": "−3", "to_charge": "−4", "above_valence_edge_in_hse06_ev": {"mean": 4.44, "standard_deviation": 0.59, "sites": 2}, "below_conduction_edge_in_hse06_ev": {"mean": 0.46, "standard_deviation": 0.73, "sites": 2}, "above_valence_edge_by_site_in_hse06_ev": [null, 4.02, null, 4.85, null, null], "notes_on_hse06": ["At 4 of the 6 sites there is no value, as a carrier lay away from the defect, the orbital nearest the gap wasn't the defect's, the changed state wasn't found on it, a calculation failed, or a relaxed state is in doubt. Any mean leaves such sites out.", "At 1 of the 6 sites it lies within the conduction band."]}, {"from_charge": "−4", "to_charge": "−3", "above_valence_edge_in_hse06_ev": {"mean": 2.56, "standard_deviation": 0.25, "sites": 5}, "below_conduction_edge_in_hse06_ev": {"mean": 2.22, "standard_deviation": 0.4, "sites": 5}, "above_valence_edge_by_site_in_hse06_ev": [2.43, 2.25, 2.83, 2.46, null, 2.81], "notes_on_hse06": ["At 1 of the 6 sites there is no value, as a carrier lay away from the defect, the orbital nearest the gap wasn't the defect's, the changed state wasn't found on it, a calculation failed, or a relaxed state is in doubt. Any mean leaves such sites out."]}], "u_by_charge_in_hse06_ev": {"+3": {"mean": -1.79, "standard_deviation": 0.24, "sites": 3}, "+2": {"mean": 2.1, "standard_deviation": 0.31, "sites": 3}, "+1": {"mean": -0.33, "standard_deviation": 0.6, "sites": 5}, "0": {"mean": 0.36, "standard_deviation": 0.41, "sites": 5}, "−1": {"mean": 0.08, "standard_deviation": 0.47, "sites": 6}, "−2": {"mean": 0.88, "standard_deviation": 0.29, "sites": 2}, "−3": {"mean": -1.23, "standard_deviation": 0.04, "sites": 2}}, "states_in_hse06": [{"charge": "+4", "sites_where_it_is_the_lowest_of_the_charges_tried_somewhere_in_the_gap": 5, "sites_where_the_lowest_charge_is_unknown_as_one_has_no_energy": 1, "sites_by_unpaired_electrons": {"0": 6}, "bonds_of_the_added_C": {"O": {"mean_number": 3.0, "mean_length_angstrom": 1.28}}, "formation_energy_in_r2scan_ev": {"mean": -5.75, "standard_deviation": 1.06, "sites": 6}}, {"charge": "+3", "sites_by_where_its_carriers_lie": {"on or beside the defect": 4, "some trapped elsewhere in the film": 2}, "sites_where_it_is_the_lowest_of_the_charges_tried_somewhere_in_the_gap": 1, "sites_where_the_lowest_charge_is_unknown_as_one_has_no_energy": 1, "sites_by_unpaired_electrons": {"1": 6}, "sites_by_element_with_most_spin": {"Ti": 3, "C": 3}, "the_guests_spin_and_bonds_are_of": "the 4 of these sites with no carrier elsewhere", "spin_on_the_added_C_where_the_state_has_unpaired_electrons": {"mean": 0.42, "standard_deviation": 0.27, "sites": 4}, "bonds_of_the_added_C": {"O": {"mean_number": 2.2, "mean_length_angstrom": 1.25}, "Sr": {"mean_number": 0.2, "mean_length_angstrom": 2.97}, "Ti": {"mean_number": 0.2, "mean_length_angstrom": 2.78}}, "formation_energy_in_r2scan_ev": {"mean": -3.19, "standard_deviation": 0.98, "sites": 6}}, {"charge": "+2", "sites_by_where_its_carriers_lie": {"on or beside the defect": 6}, "sites_where_it_is_the_lowest_of_the_charges_tried_somewhere_in_the_gap": 5, "sites_where_the_lowest_charge_is_unknown_as_one_has_no_energy": 1, "sites_by_unpaired_electrons": {"0": 6}, "bonds_of_the_added_C": {"O": {"mean_number": 2.0, "mean_length_angstrom": 1.29}, "Ti": {"mean_number": 0.8, "mean_length_angstrom": 2.22}, "Sr": {"mean_number": 0.3, "mean_length_angstrom": 2.79}}, "formation_energy_in_r2scan_ev": {"mean": -1.9, "standard_deviation": 0.63, "sites": 6}}, {"charge": "+1", "sites_by_where_its_carriers_lie": {"on or beside the defect": 5, "some trapped elsewhere in the film": 1}, "sites_where_it_is_the_lowest_of_the_charges_tried_somewhere_in_the_gap": 1, "sites_where_the_lowest_charge_is_unknown_as_one_has_no_energy": 1, "sites_by_unpaired_electrons": {"1": 6}, "sites_by_element_with_most_spin": {"Ti": 4, "C": 2}, "the_guests_spin_and_bonds_are_of": "the 5 of these sites with no carrier elsewhere", "spin_on_the_added_C_where_the_state_has_unpaired_electrons": {"mean": 0.35, "standard_deviation": 0.16, "sites": 5}, "bonds_of_the_added_C": {"O": {"mean_number": 1.6, "mean_length_angstrom": 1.29}, "Ti": {"mean_number": 1.0, "mean_length_angstrom": 2.16}, "Sr": {"mean_number": 0.6, "mean_length_angstrom": 2.87}}, "formation_energy_in_r2scan_ev": {"mean": 1.03, "standard_deviation": 0.45, "sites": 6}}, {"charge": "0", "sites_by_where_its_carriers_lie": {"on or beside the defect": 6}, "sites_where_it_is_the_lowest_of_the_charges_tried_somewhere_in_the_gap": 3, "sites_where_the_lowest_charge_is_unknown_as_one_has_no_energy": 1, "sites_by_unpaired_electrons": {"0": 5, "2": 1}, "sites_by_element_with_most_spin": {"C": 1}, "spin_on_the_added_C_where_the_state_has_unpaired_electrons": {"mean": 0.96, "sites": 1}, "bonds_of_the_added_C": {"Ti": {"mean_number": 1.5, "mean_length_angstrom": 2.16}, "O": {"mean_number": 1.3, "mean_length_angstrom": 1.32}, "Sr": {"mean_number": 0.8, "mean_length_angstrom": 2.82}}, "formation_energy_in_r2scan_ev": {"mean": 3.59, "standard_deviation": 0.28, "sites": 6}}, {"charge": "−1", "sites_by_where_its_carriers_lie": {"on or beside the defect": 6}, "sites_where_it_is_the_lowest_of_the_charges_tried_somewhere_in_the_gap": 1, "sites_where_the_lowest_charge_is_unknown_as_one_has_no_energy": 1, "sites_by_unpaired_electrons": {"1": 6}, "sites_by_element_with_most_spin": {"C": 6}, "spin_on_the_added_C_where_the_state_has_unpaired_electrons": {"mean": 0.49, "standard_deviation": 0.03, "sites": 6}, "bonds_of_the_added_C": {"Ti": {"mean_number": 2.0, "mean_length_angstrom": 2.14}, "Sr": {"mean_number": 1.3, "mean_length_angstrom": 2.77}, "O": {"mean_number": 1.0, "mean_length_angstrom": 1.3}}, "formation_energy_in_r2scan_ev": {"mean": 6.52, "standard_deviation": 0.23, "sites": 6}}, {"charge": "−2", "sites_by_where_its_carriers_lie": {"on or beside the defect": 6}, "sites_where_it_is_the_lowest_of_the_charges_tried_somewhere_in_the_gap": 4, "sites_where_the_lowest_charge_is_unknown_as_one_has_no_energy": 1, "sites_by_unpaired_electrons": {"0": 6}, "bonds_of_the_added_C": {"Ti": {"mean_number": 2.2, "mean_length_angstrom": 2.06}, "Sr": {"mean_number": 1.3, "mean_length_angstrom": 2.74}, "O": {"mean_number": 1.0, "mean_length_angstrom": 1.37}}, "formation_energy_in_r2scan_ev": {"mean": 9.63, "standard_deviation": 0.52, "sites": 6}}, {"charge": "−3", "sites_by_where_its_carriers_lie": {"some trapped elsewhere in the film": 4, "on or beside the defect": 2}, "sites_where_it_is_the_lowest_of_the_charges_tried_somewhere_in_the_gap": 2, "sites_where_the_lowest_charge_is_unknown_as_one_has_no_energy": 1, "sites_by_unpaired_electrons": {"1": 6}, "sites_by_element_with_most_spin": {"Ti": 4, "C": 2}, "the_guests_spin_and_bonds_are_of": "the 2 of these sites with no carrier elsewhere", "spin_on_the_added_C_where_the_state_has_unpaired_electrons": {"mean": 0.71, "standard_deviation": 0.06, "sites": 2}, "bonds_of_the_added_C": {"Ti": {"mean_number": 3.0, "mean_length_angstrom": 2.16}, "Sr": {"mean_number": 2.5, "mean_length_angstrom": 2.78}}, "formation_energy_in_r2scan_ev": {"mean": 13.35, "standard_deviation": 0.56, "sites": 6}}, {"charge": "−4", "sites_by_where_its_carriers_lie": {"on or beside the defect": 5, "some trapped elsewhere in the film": 1}, "sites_where_it_is_the_lowest_of_the_charges_tried_somewhere_in_the_gap": 3, "sites_where_the_lowest_charge_is_unknown_as_one_has_no_energy": 1, "sites_by_unpaired_electrons": {"0": 5, "2": 1}, "sites_by_element_with_most_spin": {"Ti": 1}, "the_guests_spin_and_bonds_are_of": "the 5 of these sites with no carrier elsewhere", "bonds_of_the_added_C": {"Ti": {"mean_number": 2.6, "mean_length_angstrom": 2.03}, "Sr": {"mean_number": 2.6, "mean_length_angstrom": 2.73}}, "formation_energy_in_r2scan_ev": {"mean": 16.82, "standard_deviation": 1.11, "sites": 6}}], "film": {"cells": 6, "atoms_in_a_cell": {"O": 63, "Sr": 21, "Ti": 21}, "atoms_of_all_its_cells_by_number_of_bonds_in_r2scan": {"O": {"2": 2, "3": 56, "4": 251, "5": 65, "6": 4}, "Sr": {"4": 1, "5": 1, "6": 40, "7": 49, "8": 28, "9": 6, "11": 1}, "Ti": {"4": 16, "5": 76, "6": 34}}, "density_in_r2scan_rvv10_g_per_cm3": 4.22, "static_dielectric_constant_in_r2scan": 15.33, "electronic_dielectric_constant_in_r2scan": 3.77, "gap_in_hse06_ev": 4.81, "gap_in_r2scan_ev": 3.46, "cells_found_to_trap_one_hole_stably_with_nothing_added_in_hse06": "6 of 6", "level_of_that_hole_above_valence_edge_in_hse06_ev": {"mean": 0.97, "standard_deviation": 0.1, "sites": 6}, "cells_found_to_trap_one_electron_stably_with_nothing_added_in_hse06": "6 of 6", "level_of_that_electron_above_valence_edge_in_hse06_ev": {"mean": 4.03, "standard_deviation": 0.15, "sites": 6}}, "run_times": ["a batch of r²SCAN relaxations in our DFT code, 453 runs (105 to 106 atoms): 13 to 1,854 s each on 16 vCPUs (AMD EPYC, Intel Xeon).", "a batch of HSE06 relaxations in our DFT code, 80 runs (105 to 106 atoms): 51 to 1,104 s each on 16 vCPUs (AMD EPYC).", "a batch of HSE06 single points in our DFT code, 6 runs (106 atoms): 661 to 1,213 s each on 16 vCPUs (AMD EPYC, Intel Xeon).", "a further r²SCAN relaxation in our DFT code, 13 runs (106 atoms): 127 to 1,400 s each on 4 vCPUs (Intel Xeon).", "a further HSE06 relaxation in our DFT code, 9 runs (106 atoms): 344 to 3,664 s each on 8 vCPUs (Intel Xeon).", "a further HSE06 relaxation in our DFT code (106 atoms): 375 s on 16 vCPUs (Intel Xeon).", "a further r²SCAN relaxation in our DFT code (106 atoms): 498 s on 16 vCPUs (Intel Xeon).", "a further r²SCAN relaxation in our DFT code, 2 runs (106 atoms): 185 to 221 s each on 8 vCPUs (Intel Xeon).", "a further HSE06 single point in our DFT code, 2 runs (106 atoms): 196 to 228 s each on 8 vCPUs (Intel Xeon)."]}